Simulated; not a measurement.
{"formula": "YCrO4F", "space_group": "C2/m", "property": "Seebeck coefficient against doping and temperature", "of": {"carriers": "electrons"}, "method": {"name": "Boltzmann equation at a constant relaxation time, on r²SCAN's bands with spin–orbit coupling", "program": "The DFT code and BoltzTraP2 26.3.1", "known_error": "In our only tests with gaps over 1 eV in r²SCAN, on three oxides and TiCoSb, whose gaps reach 2.2 eV, it fell short of all 14 measured coefficients, typically by a third."}, "notes": ["BoltzTraP2 interpolated the bands from 121 k-points that symmetry leaves distinct, and misses further points near the edges by about 1 meV.", "Each mass is that of one parabolic band with as many electrons and the same conductivity or Seebeck coefficient.", "The values without an axis are for grains of all orientations side by side. In so low a symmetry the axes are the conductivity's principal ones, which are found anew at each doping and temperature.", "While one sign of carrier conducts, the coefficient depends on how the relaxation time changes with energy, and not on its length. The second set of values has scattering in proportion to the density of states, which in doped crystals missed measurements by more, nearly always falling short, and sometimes had the wrong sign.", "Doping only moves the Fermi level in the static crystal's bands, which is crude at 10²¹ per cm³. Phonon drag and polarons are left out, and whether the crystal can be so doped or so heated isn't calculated.", "The remaining notes are on the crystal's structure and ground state.", "In a chromate or an alkali metal's vanadate, the gap in r²SCAN can be too wide, as four were by 15 to 23% in our tests."], "caution": "Some of these results are doubtful; see the notes after them.", "values": {"net_doping_per_cm3": [1e+18, 1e+19, 1e+20, 1e+21], "seebeck_coefficient_microvolt_per_K": {"300 K": [-591, -394, -204, -67], "600 K": [-699, -501, -307, -139], "900 K": [-769, -571, -374, -189]}, "seebeck_coefficient_with_scattering_by_density_of_states_microvolt_per_K": {"300 K": [-536, -339, -155, -2], "600 K": [-630, -432, -237, -56], "900 K": [-695, -497, -299, -108]}, "seebeck_coefficient_by_axis_microvolt_per_K": {"best conducting": {"300 K": [-589, -391, -202, -76], "600 K": [-703, -505, -312, -150], "900 K": [-775, -577, -380, -196]}, "second": {"300 K": [-591, -394, -204, -70], "600 K": [-706, -508, -313, -140], "900 K": [-775, -576, -380, -194]}, "third": {"300 K": [-595, -398, -209, -51], "600 K": [-687, -489, -293, -118], "900 K": [-753, -555, -358, -172]}}, "conductivity_over_relaxation_time_1e18_per_ohm_m_s": {"300 K": [0.013, 0.13, 1.2, 9.1], "600 K": [0.0086, 0.086, 0.83, 6.2], "900 K": [0.0053, 0.052, 0.51, 4.3]}, "conductivity_over_relaxation_time_by_axis_1e18_per_ohm_m_s": {"best conducting": {"300 K": [0.016, 0.16, 1.6, 11], "600 K": [0.011, 0.11, 1.1, 8.3], "900 K": [0.007, 0.07, 0.68, 5.8]}, "second": {"300 K": [0.011, 0.11, 1.1, 8.1], "600 K": [0.0074, 0.074, 0.72, 5.5], "900 K": [0.0046, 0.046, 0.45, 3.8]}, "third": {"300 K": [0.01, 0.1, 1.0, 7.9], "600 K": [0.0073, 0.073, 0.7, 5.0], "900 K": [0.0042, 0.041, 0.4, 3.2]}}, "fermi_level_above_the_conduction_band_bottom_eV": {"300 K": [-0.11, -0.05, 0.02, 0.14], "600 K": [-0.3, -0.18, -0.06, 0.09], "900 K": [-0.52, -0.35, -0.17, 0.03]}, "conductivity_mass_in_electron_masses": {"300 K": [2.2, 2.2, 2.3, 3.1], "600 K": [3.3, 3.3, 3.4, 4.5], "900 K": [5.4, 5.4, 5.5, 6.6]}, "seebeck_mass_in_electron_masses": {"300 K": [2.1, 2.1, 2.1, 2.3], "600 K": [2.5, 2.5, 2.5, 2.7], "900 K": [2.8, 2.8, 2.8, 2.9]}, "highest_power_factor_over_relaxation_time_1e10_W_per_m_K2_s": {"300 K": 5.7, "600 K": 12, "900 K": 15}, "doping_at_that_power_factor_per_cm3": {"300 K": 2e+20, "600 K": 7e+20, "900 K": 1e+21}, "seebeck_coefficient_at_that_power_factor_microvolt_per_K": {"300 K": -143, "600 K": -163, "900 K": -189}, "gap_of_these_bands_eV": 2.66}, "structure": {"cell": {"a": 9.204, "b": 7.156, "c": 6.625, "beta": 106.63}, "sites": [["Y", "4i", 0.2046, 0, 0.1053], ["Cr", "4i", 0.3499, 0, 0.7225], ["O", "4i", 0.2594, 0, 0.476], ["O", "4i", 0.4697, 0, 0.2462], ["O", "8j", 0.1983, 0.3185, 0.153], ["F", "4i", 0.0143, 0, 0.8197]], "relaxed_in": "r²SCAN", "starting_structure": "a calculated one from the Alexandria database"}, "ground_state": {"method": "r²SCAN", "program": "dft", "energy_above_hull_meV_per_atom": 4, "magnetic_order": "none"}, "notes_on_the_results": {"notes": ["The bands have a gap of 2.66 eV, against a gap of 2.66 eV without spin–orbit coupling.", "Within 0.3 eV of their bottom, the conduction bands have minima at the zone-boundary point k = (0, 0, 0.5) (one valley), at the zone-boundary point k = (1, 0, −0.5) (one valley, 0.19 eV higher) and at a point near k = (0.46, 0.01, −0.53) (one valley, 0.22 eV higher). Here k is in the reciprocal axes of the conventional cell. Valleys with a barrier of under 15 meV between them count as one.", "The highest power factor is sought among the dopings of 10¹⁷ to 10²¹ per cm³ that give the coefficient the carriers' own sign, and leave the Fermi level within 0.5 eV of the gap. At 900 K it is still rising at one of those limits."]}, "run_times": {"this_property": ["r²SCAN+SOC single point with band energies, 2 runs (14 atoms, 48 k-points): 18 s (bands at 57 k-points) and 29 s (bands at 104 k-points) on 16 vCPUs (Intel Xeon).", "BoltzTraP2, band interpolation and Boltzmann transport (14 atoms, 11 bands, 121 irreducible k-points): 5 s on 4 vCPUs (Intel Xeon).", "BoltzTraP2, band interpolation and search for valleys (14 atoms, 11 bands, 121 irreducible k-points): 2 s on 4 vCPUs (Intel Xeon).", "Together these used 13 vCPU-minutes."]}}